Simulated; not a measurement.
{"formula": "Si", "crystal": "Si", "space_group": "Fd-3m", "property": "how much a point defect lowers the lattice thermal conductivity", "of": {"defect": "V on Si's site", "site": "8a (0.125, 0.125, 0.125)", "charge": -1, "unpaired_electrons": 2, "guest's_distance_from_that_site_in_r²SCAN_Å": 0.0, "masses_amu": {"V": 50.9, "Si": 28.1}, "1e20_per_cm3_as_percent_of_the_atoms": 0.2}, "series": ["Defects on Si's site in Si, at a charge of −1, as scatterers of heat", "V on Si's site in Si, at each charge, as a scatterer of heat", "V on Si's site in different crystals, at a charge of −1, as a scatterer of heat"], "method": {"programs": "VASP 6.6.1 for the forces, phono3py 4.13 for three-phonon scattering and the Boltzmann equation, FourPhonon 1.3 for four-phonon scattering, and our own scripts for the sum over the three lowest branches, isotope scattering (by Tamura's formula), relaxations, force constants and T-matrix", "steps": ["The defect's spin and starting structure were taken from a separate search of ours in VASP, among several structures. By that search's energies in r²SCAN, set against HSE06's band edges, this is its stable charge for Fermi levels from 0.53 to 1.14 eV above the valence-band top, in a gap of 1.14 eV.", "It was relaxed in r²SCAN in supercells of 64 and 216 sites, and from r²SCAN's structure in HSE06 and in PBEsol in 64, each at that method's own lattice constants, in a uniform background charge, with its spin held. Since one k-point can distort a defect in the small supercell, r²SCAN relaxed it there with 4 symmetric ones, and the force that one alone then leaves was taken out of the other two methods' relaxations. Its distances and stretching constants are given for the large supercell in r²SCAN, and for the small one in the other two. ", "In each of those, force constants were calculated for the guest and its first neighbours, and for any far-moved or spin-bearing atoms and their neighbours, by moves of ±0.02 Å, with symmetry used for equivalent atoms. In r²SCAN's small supercell that was done for the nearest 17 atoms, out to about the second neighbours, and every method takes the outer ones' part from there. HSE06 and PBEsol take the change from the small supercell to the large one from r²SCAN. Further out, to about 11 Å, the change in the force constants comes from the defect's strain and the pure crystal's third-order constants.", "Each phonon's rate of scattering is the T-matrix's, which holds to all orders for one defect in an endless crystal (after Mingo and others, 2010). It's averaged over the defect's orientations, multiplied by the concentration, and added to the phonon's other rates. A rate that is given for a frequency is a weighted mean over the phonons within about 12% of it, each scaled to it as the fourth power (or within about 20% and as the square, for the pure crystal's). So near a sharp resonance it can be far from the rate at that very frequency. Mass and bonds interfere, so their separate parts don't add up to the whole. A resonance here is a frequency at which one scattering channel's phase shift rises through an odd multiple of π/2, where that channel scatters as strongly as it can. It may be sharp or very broad, and is counted only if the shift goes on by at least 0.1π before it falls back. The shifts are found with the crystal's spectrum smoothed over about 0.2% of its highest frequency, so a resonance that needs a sharper feature of that spectrum, such as a flat band's edge, isn't counted. In 200 tests on coarser grids of frequencies and wavevectors, 96% gave the same result within 3%. In the others the lowest resonance moved by up to 60%, or was found on only one grid.", "The pure crystal was relaxed in each method, at 0 K and with no thermal expansion. HSE06's was relaxed in r²SCAN with the hybrid's change in the forces and stress added, as found in a supercell of 64 atoms.", "Its harmonic force constants come from moving each atom by ±0.02 Å, in r²SCAN in a supercell of 216 atoms. HSE06's and PBEsol's are those, plus the method's own difference from r²SCAN in 64 atoms. Each supercell has one k-point, away from Γ, and a cutoff of 420 eV.", "Its third- and fourth-order constants were fitted to the forces in small, randomly shaken supercells, in r²SCAN and in PBEsol. HSE06 has no fit of its own. It takes r²SCAN's, with the third order multiplied by 1.02, the ratio of the two methods' cubic forces in one shaken supercell.", "The conductivity is the lattice's alone, with three-phonon, four-phonon and natural isotope scattering, and is a mean over directions unless one is named. Relaxation times were summed over a mesh of 29,791 wavevectors, except in the three lowest branches, which our own script summed over 6,000 distinct ones that crowd towards Γ. There the three- and four-phonon rates are interpolated, with the three-phonon ones near Γ calculated on meshes two and four times as fine. For longer waves than were calculated, both are taken to fall as the square of the frequency. What the full solution of the Boltzmann equation adds to the relaxation times' result was taken from a mesh of 9,261 wavevectors, and the tunnelling between branches was added."], "known_error": "This method missed our pass mark against measurements at 300 K. For 11 impurities that give few free carriers, r²SCAN's added thermal resistivity is typically off by a factor of 1.6, either way, where the mark was 1.5. The worst three are off by 2.5 to 3, and the conductivity itself typically by 22%. Of 21 pairs of their samples that differ clearly, 15 are in the right order. A twelfth impurity gave no result. It's much worse for dopants that give free carriers. For five in Si, 3C-SiC and GaN, the measured added resistivity is typically four times r²SCAN's, and can be far more, probably because the carriers' own scattering is left out. So these values aren't those of a crystal with that many free carriers. The change in the force constants is cut off beyond the nearest atoms, in every method alike. Against r²SCAN's own forces for a frozen sound wave, on ten dopants, that put the bonds' part of the scattering off by about 10% in the middle of the acoustic band, and by a typical factor of 1.5 (2.7 at worst) at the lowest frequencies tested, either way. Against published calculations of 12 defects, r²SCAN's added resistivity is within 40% for nine. For three shallow dopants it's about two to four times smaller than theirs, which we haven't explained."}, "results": {"r²SCAN": {"mean_conductivity_at_300_K_without_free_carriers_W_per_m_K": {"pure": 159, "1e17 per cm³": 158, "1e18 per cm³": 155, "1e19 per cm³": 134, "1e20 per cm³": 80.2, "1e21 per cm³": 29.6}, "defects_per_cm3_that_lower_it_by": {"a tenth": 5.2e+18, "half": 1e+20}, "with_1e20_defects_per_cm3": {"fall_at_300_K_percent": 49, "added_thermal_resistivity_at_300_K_m_K_per_kW": 6.2, "conductivity_at_300_K_with_part_of_the_scattering_W_per_m_K": {"the change of mass alone": 127, "the change of the bonds alone": 89.3}, "other_conductivities_W_per_m_K": {"at 200 K": {"pure": 285, "with_defects": 118}, "at 400 K": {"pure": 110, "with_defects": 62.5}, "at 600 K": {"pure": 67.1, "with_defects": 43.7}, "with boundaries that limit free paths to 20 nm, at 300 K": {"pure": 17.9, "with_defects": 13.0}, "with boundaries that limit free paths to 100 nm, at 300 K": {"pure": 46.2, "with_defects": 25.1}, "with boundaries that limit free paths to 1000 nm, at 300 K": {"pure": 95.0, "with_defects": 42.1}}, "below_which_half_of_the_heat_is_carried_by_relaxation_times_at_300_K": {"frequency_THz": {"pure": 3.1}, "free_path_nm": {"pure": 370}}, "mean_scattering_rates_of_phonons_at_300_K_per_ns": {"1 THz": {"by_the_defects": 0.19, "by_their_mass_alone": 0.018, "by_their_bonds_alone": 0.17, "in_the_pure_crystal": 0.95}, "1.5 THz": {"by_the_defects": 1.1, "by_their_mass_alone": 0.1, "by_their_bonds_alone": 0.93, "in_the_pure_crystal": 2.5}, "2 THz": {"by_the_defects": 4.4, "by_their_mass_alone": 0.4, "by_their_bonds_alone": 3.4, "in_the_pure_crystal": 5.5}, "3 THz": {"by_the_defects": 200, "by_their_mass_alone": 4.7, "by_their_bonds_alone": 43, "in_the_pure_crystal": 14}, "4 THz": {"by_the_defects": 200, "by_their_mass_alone": 29, "by_their_bonds_alone": 210, "in_the_pure_crystal": 41}, "6 THz": {"by_the_defects": 110, "by_their_mass_alone": 19, "by_their_bonds_alone": 100, "in_the_pure_crystal": 53}}}, "lowest_resonance": {"frequency_THz": 3.2}, "the_guest's_neighbours": [{"to": "4 Si", "distance_Å": 2.43, "stretching_constant_eV_per_Å2": 8.0}], "Si's_neighbours_in_the_pure_crystal": [{"to": "4 Si", "distance_Å": 2.36, "stretching_constant_eV_per_Å2": 7.8}], "principal_stiffnesses_against_moving_that_atom_alone_eV_per_Å2": {"V": [12.2, 12.2, 12.2], "Si in the pure crystal": [13.8, 13.8, 13.8]}}, "HSE06": {"mean_conductivity_at_300_K_without_free_carriers_W_per_m_K": {"pure": 167, "1e17 per cm³": 167, "1e18 per cm³": 163, "1e19 per cm³": 140, "1e20 per cm³": 82.8, "1e21 per cm³": 29.8}, "defects_per_cm3_that_lower_it_by": {"a tenth": 4.8e+18, "half": 9.7e+19}, "with_1e20_defects_per_cm3": {"fall_at_300_K_percent": 51, "added_thermal_resistivity_at_300_K_m_K_per_kW": 6.1, "conductivity_at_300_K_with_part_of_the_scattering_W_per_m_K": {"the change of mass alone": 133, "the change of the bonds alone": 91.8}, "other_conductivities_W_per_m_K": {"at 200 K": {"pure": 302, "with_defects": 121}, "at 400 K": {"pure": 116, "with_defects": 64.8}, "at 600 K": {"pure": 70.9, "with_defects": 45.5}, "with boundaries that limit free paths to 20 nm, at 300 K": {"pure": 18.1, "with_defects": 13.1}, "with boundaries that limit free paths to 100 nm, at 300 K": {"pure": 46.6, "with_defects": 25.1}, "with boundaries that limit free paths to 1000 nm, at 300 K": {"pure": 97.0, "with_defects": 42.3}}, "below_which_half_of_the_heat_is_carried_by_relaxation_times_at_300_K": {"frequency_THz": {"pure": 3.0}, "free_path_nm": {"pure": 440}}, "mean_scattering_rates_of_phonons_at_300_K_per_ns": {"1 THz": {"by_the_defects": 0.21, "by_their_mass_alone": 0.018, "by_their_bonds_alone": 0.19, "in_the_pure_crystal": 0.88}, "1.5 THz": {"by_the_defects": 1.2, "by_their_mass_alone": 0.1, "by_their_bonds_alone": 1.0, "in_the_pure_crystal": 2.3}, "2 THz": {"by_the_defects": 4.9, "by_their_mass_alone": 0.39, "by_their_bonds_alone": 3.8, "in_the_pure_crystal": 5.0}, "3 THz": {"by_the_defects": 230, "by_their_mass_alone": 4.7, "by_their_bonds_alone": 52, "in_the_pure_crystal": 13}, "4 THz": {"by_the_defects": 200, "by_their_mass_alone": 29, "by_their_bonds_alone": 210, "in_the_pure_crystal": 39}, "6 THz": {"by_the_defects": 110, "by_their_mass_alone": 19, "by_their_bonds_alone": 100, "in_the_pure_crystal": 56}}}, "lowest_resonance": {"frequency_THz": 3.1}, "the_guest's_neighbours": [{"to": "4 Si", "distance_Å": 2.44, "stretching_constant_eV_per_Å2": 8.3}], "Si's_neighbours_in_the_pure_crystal": [{"to": "4 Si", "distance_Å": 2.35, "stretching_constant_eV_per_Å2": 8.1}], "principal_stiffnesses_against_moving_that_atom_alone_eV_per_Å2": {"V": [12.2, 12.2, 12.2], "Si in the pure crystal": [14.3, 14.3, 14.3]}}, "PBEsol": {"mean_conductivity_at_300_K_without_free_carriers_W_per_m_K": {"pure": 127, "1e17 per cm³": 127, "1e18 per cm³": 124, "1e19 per cm³": 107, "1e20 per cm³": 65.2, "1e21 per cm³": 24.5}, "defects_per_cm3_that_lower_it_by": {"a tenth": 4.9e+18, "half": 1.1e+20}, "with_1e20_defects_per_cm3": {"fall_at_300_K_percent": 49, "added_thermal_resistivity_at_300_K_m_K_per_kW": 7.5, "conductivity_at_300_K_with_part_of_the_scattering_W_per_m_K": {"the change of mass alone": 105, "the change of the bonds alone": 71.1}, "other_conductivities_W_per_m_K": {"at 200 K": {"pure": 231, "with_defects": 95.4}, "at 400 K": {"pure": 87.3, "with_defects": 50.4}, "at 600 K": {"pure": 52.9, "with_defects": 35.0}, "with boundaries that limit free paths to 20 nm, at 300 K": {"pure": 15.3, "with_defects": 11.2}, "with boundaries that limit free paths to 100 nm, at 300 K": {"pure": 36.2, "with_defects": 20.5}, "with boundaries that limit free paths to 1000 nm, at 300 K": {"pure": 73.1, "with_defects": 33.7}}, "below_which_half_of_the_heat_is_carried_by_relaxation_times_at_300_K": {"frequency_THz": {"pure": 2.6}, "free_path_nm": {"pure": 540}}, "mean_scattering_rates_of_phonons_at_300_K_per_ns": {"1 THz": {"by_the_defects": 0.32, "by_their_mass_alone": 0.023, "by_their_bonds_alone": 0.29, "in_the_pure_crystal": 1.1}, "1.5 THz": {"by_the_defects": 2.0, "by_their_mass_alone": 0.13, "by_their_bonds_alone": 1.7, "in_the_pure_crystal": 2.8}, "2 THz": {"by_the_defects": 9.8, "by_their_mass_alone": 0.55, "by_their_bonds_alone": 7.0, "in_the_pure_crystal": 6.3}, "3 THz": {"by_the_defects": 220, "by_their_mass_alone": 12, "by_their_bonds_alone": 260, "in_the_pure_crystal": 21}, "4 THz": {"by_the_defects": 150, "by_their_mass_alone": 28, "by_their_bonds_alone": 150, "in_the_pure_crystal": 66}, "6 THz": {"by_the_defects": 100, "by_their_mass_alone": 17, "by_their_bonds_alone": 98, "in_the_pure_crystal": 84}}}, "lowest_resonance": {"frequency_THz": 2.7}, "the_guest's_neighbours": [{"to": "4 Si", "distance_Å": 2.4, "stretching_constant_eV_per_Å2": 8.2}], "Si's_neighbours_in_the_pure_crystal": [{"to": "4 Si", "distance_Å": 2.35, "stretching_constant_eV_per_Å2": 7.7}], "principal_stiffnesses_against_moving_that_atom_alone_eV_per_Å2": {"V": [11.8, 11.8, 11.8], "Si in the pure crystal": [13.1, 13.1, 13.1]}}}, "agreement": "At 300 K, 1e20 of these defects per cm³ lower the mean conductivity by 49% in r²SCAN, 51% in HSE06 and 49% in PBEsol. So the methods roughly agree on the added resistivity, whose largest value is 1.22 times the smallest. Beside that of the Si that it replaces, the guest's mean stiffness is 12% lower in r²SCAN, 15% lower in HSE06 and 10% lower in PBEsol. In every method the change of the bonds alone scatters more than that of mass. The lowest resonance is at 3.2 THz in r²SCAN, 3.1 THz in HSE06 and 2.7 THz in PBEsol.", "structure": {"host": {"cell_in_Å": {"r²SCAN": {"a": 5.44}, "HSE06": {"a": 5.432}, "PBEsol": {"a": 5.436}}, "sites_in_r²SCAN": [["Si", "8a", 0.125, 0.125, 0.125]], "origin_choice": 2, "starting_structure": "a measured one from the Crystallography Open Database"}, "the_guest's_place_in_r²SCAN_as_fractions_of_the_cell": [0.125, 0.125, 0.125], "nearby_atoms_in_r²SCAN_in_Å_from_the_guest_with_x_along_a_and_y_in_the_plane_of_a_and_b": [["V", 0.0, 0.0, 0.0], ["Si", 1.4, -1.4, 1.41], ["Si", 1.4, 1.41, -1.4], ["Si", -1.41, 1.41, 1.41], ["Si", -1.41, -1.4, -1.4], ["Si", -0.01, 2.73, 2.73], ["Si", -0.01, -2.73, -2.73], ["Si", -2.73, -2.73, -0.01], ["Si", -2.73, 0.01, 2.73], ["Si", 2.73, 2.73, -0.01], ["Si", 2.73, 0.01, -2.73], ["Si", 0.01, 2.73, -2.73], ["Si", -2.73, -0.01, -2.73], ["Si", -2.73, 2.73, 0.01], ["Si", 0.01, -2.73, 2.73], ["Si", 2.73, -2.73, 0.01], ["Si", 2.73, -0.01, 2.73]]}, "notes": {"on all the methods": ["These values are for this defect alone, spread at random, with no clusters or precipitates. The higher concentrations may be far more than the crystal can dissolve.", "A charged defect comes with free carriers or with other defects that balance its charge, and their own scattering is left out, as is any heat that carriers conduct. For a shallow dopant, the free carriers can scatter more than the dopant does.", "Scattering by the defect's spin, or by its hopping between equivalent distortions, is left out.", "Spin–orbit coupling is left out.", "In r²SCAN, the added resistivity at 1e20 per cm³ changes by 2.2% without the finest mesh of wavevectors, by relaxation times, and by 3.3% if the second neighbours' own force constants come from the strain alone.", "In the small supercell, one k-point leaves a force of up to 0.15 eV/Å in r²SCAN on the structure that was relaxed with several. So the defect feels its periodic images strongly there, and the other methods' differences from r²SCAN are less sure.", "The pure crystal's own force constants and scattering rates were calculated once beforehand, in 83 core-hours, which the runs below leave out.", "VASP prints its BRMIX warning once in a charged cell's first, rough run, since that starts from neutral atoms' density. That one is harmless."], "on r²SCAN": ["Left free, it lost some of the symmetry of r²SCAN's structure in the small supercell, but gained under 1 meV by that. The single k-point lacks that symmetry too and is the likely cause, so it was relaxed again with the symmetry held, and that is the structure used."], "on PBEsol": ["Left free, it lost some of the symmetry of r²SCAN's structure in the small supercell, but gained under 1 meV by that. The single k-point lacks that symmetry too and is the likely cause, so it was relaxed again with the symmetry held, and that is the structure used."]}, "run_times": ["r²SCAN relaxation in VASP, 3 runs (64 to 216 atoms): 358 to 1,905 s each on 32 vCPUs (AMD EPYC, Intel Xeon).", "r²SCAN relaxation in VASP (64 atoms): 87 s on 16 vCPUs (AMD EPYC).", "r²SCAN force constants in VASP (64 atoms): 770 s on 16 vCPUs (Intel Xeon).", "the change in the force constants, and the supercell's stability, 4 runs: 1 to 2 s each on 4 vCPUs (AMD EPYC).", "r²SCAN force constants in VASP, 2 runs (216 atoms): 3,051 to 4,994 s each on 32 vCPUs (AMD EPYC).", "the change in the force constants, matched between the supercells, 3 runs: 2 s each on 4 vCPUs (Intel Xeon).", "the T-matrix, and the Boltzmann equation in phono3py, 3 runs: 343 to 435 s each on 16 vCPUs (AMD EPYC).", "the scattering's phase shifts, for any resonances, 3 runs: 56 to 102 s each on 16 vCPUs (AMD EPYC, Intel Xeon).", "HSE06 relaxation in VASP (64 atoms): 844 s on 16 vCPUs (AMD EPYC).", "HSE06 single point, with the orbitals' phases, in VASP (64 atoms): 379 s on 16 vCPUs (Intel Xeon).", "HSE06 force constants in VASP, 2 runs (64 atoms): 1,159 to 1,438 s each on 16 vCPUs (AMD EPYC, Intel Xeon).", "PBEsol relaxation in VASP, 2 runs (64 atoms): 78 to 172 s each on 16 vCPUs (AMD EPYC, Intel Xeon).", "PBEsol force constants in VASP (64 atoms): 445 s on 16 vCPUs (Intel Xeon)."]}